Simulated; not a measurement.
{"formula": "Mg30MnCrO32", "space_group": "P4/mmm", "property": "electric field gradients and quadrupole couplings", "method": {"name": "r²SCAN+U (U = 1.7 eV on Mn and 1 eV on Cr)", "program": "dft", "known_error": "In our tests on 74 crystals, none a known magnet or with a U, 83 quadrupole couplings lay typically 10% from the measured ones, but small ones can be far off, and in four salts with nearly degenerate d orbitals Fe's Mössbauer splittings were mostly 1.6 to 3 times too large."}, "notes": ["The gradients are for atoms at rest. Vzz is the tensor's principal value of largest size. A coupling is the size of eQVzz/h, for the isotope's tabulated quadrupole moment Q (Stone, IAEA, INDC(NDS)-0833, 2021). A site's number counts its element's sites in the structure's order.", "The gradients are those of the magnetic state, whose order, uneven filling of the orbitals or slight distortion can give a site a gradient or an asymmetry that the structure's symmetry forbids. Where it makes a site's atoms differ, the largest is given. An NQR line leaves out the hyperfine field of that order, which would split it.", "The remaining notes are on the crystal's structure and ground state.", "In our tests on oxides, the gap in r²SCAN with a U missed measured ones by 0.5 eV on average, and was about as often too wide as too narrow.", "r²SCAN+U can choose the wrong magnetic order, or give one to a crystal that really has none."], "caution": "Some of these results are doubtful; see the notes after them.", "structure": {"cell": {"a": 8.416, "c": 8.495}, "sites": [["Mg", "1a", 0, 0, 0], ["Mg", "1c", 0.5, 0.5, 0], ["Mg", "2e", 0, 0.5, 0.5], ["Mg", "2f", 0, 0.5, 0], ["Mg", "4j", 0.25, 0.25, 0], ["Mg", "4k", 0.2505, 0.2505, 0.5], ["Mg", "8s", 0.2512, 0, 0.2488], ["Mg", "8t", 0.2509, 0.5, 0.2478], ["Mn", "1b", 0, 0, 0.5], ["Cr", "1d", 0.5, 0.5, 0.5], ["O", "2g", 0, 0, 0.2436], ["O", "2h", 0.5, 0.5, 0.2343], ["O", "4i", 0, 0.5, 0.25], ["O", "4l", 0.2504, 0, 0], ["O", "4m", 0.2567, 0, 0.5], ["O", "4n", 0.2473, 0.5, 0], ["O", "4o", 0.2507, 0.5, 0.5], ["O", "8r", 0.2499, 0.2499, 0.2506]], "relaxed_in": "r²SCAN+U (U = 1.7 eV on Mn and 1 eV on Cr)", "starting_structure": "a calculated one from the Materials Project"}, "values": {"sites": {"Mg1": {"Vzz_1e21_V_per_m2": -0.41, "asymmetry": 0.0, "isotope": "25Mg", "quadrupole_coupling_size_MHz": 1.96, "highest_NQR_line_MHz": 0.589}, "Mg2": {"Vzz_1e21_V_per_m2": -2.04, "asymmetry": 0.0, "isotope": "25Mg", "quadrupole_coupling_size_MHz": 9.83, "highest_NQR_line_MHz": 2.95}, "Mg3": {"Vzz_1e21_V_per_m2": -0.93, "asymmetry": 0.2, "isotope": "25Mg", "quadrupole_coupling_size_MHz": 4.49, "highest_NQR_line_MHz": 1.34}, "Mg4": {"Vzz_1e21_V_per_m2": -0.43, "asymmetry": 0.96, "isotope": "25Mg", "quadrupole_coupling_size_MHz": 2.07, "highest_NQR_line_MHz": 0.551}, "Mg5": {"Vzz_1e21_V_per_m2": 0.34, "asymmetry": 0.28, "isotope": "25Mg", "quadrupole_coupling_size_MHz": 1.64, "highest_NQR_line_MHz": 0.485}, "Mg6": {"Vzz_1e21_V_per_m2": -0.149, "asymmetry": 0.03, "isotope": "25Mg", "quadrupole_coupling_size_MHz": 0.715, "highest_NQR_line_MHz": 0.214}, "Mg7": {"Vzz_1e21_V_per_m2": 0.29, "asymmetry": 0.02, "isotope": "25Mg", "quadrupole_coupling_size_MHz": 1.38, "highest_NQR_line_MHz": 0.415}, "Mg8": {"Vzz_1e21_V_per_m2": 0.29, "asymmetry": 0.32, "isotope": "25Mg", "quadrupole_coupling_size_MHz": 1.39, "highest_NQR_line_MHz": 0.41}, "Mn": {"Vzz_1e21_V_per_m2": 0.48, "asymmetry": 0.0, "Vzz_axis": "along c (towards a neighbouring O)", "isotope": "55Mn", "quadrupole_coupling_size_MHz": 3.85, "highest_NQR_line_MHz": 1.16}, "Cr": {"Vzz_1e21_V_per_m2": -10.0, "asymmetry": 0.0, "isotope": "53Cr", "quadrupole_coupling_size_MHz": 36.4, "highest_NQR_line_MHz": 18.2}, "O1": {"Vzz_1e21_V_per_m2": 0.5, "asymmetry": 0.0, "isotope": "17O", "quadrupole_coupling_size_MHz": 0.308, "highest_NQR_line_MHz": 0.093}, "O2": {"Vzz_1e21_V_per_m2": -0.68, "asymmetry": 0.0, "isotope": "17O", "quadrupole_coupling_size_MHz": 0.418, "highest_NQR_line_MHz": 0.125}, "O3": {"Vzz_1e21_V_per_m2": -0.119, "asymmetry": 0.8, "isotope": "17O", "quadrupole_coupling_size_MHz": 0.074, "highest_NQR_line_MHz": 0.02}, "O4": {"Vzz_1e21_V_per_m2": -0.24, "asymmetry": 0.34, "isotope": "17O", "quadrupole_coupling_size_MHz": 0.149, "highest_NQR_line_MHz": 0.044}, "O5": {"Vzz_1e21_V_per_m2": 0.41, "asymmetry": 0.17, "isotope": "17O", "quadrupole_coupling_size_MHz": 0.254, "highest_NQR_line_MHz": 0.076}, "O6": {"Vzz_1e21_V_per_m2": -0.39, "asymmetry": 0.93, "isotope": "17O", "quadrupole_coupling_size_MHz": 0.239, "highest_NQR_line_MHz": 0.064}, "O7": {"Vzz_1e21_V_per_m2": 1.61, "asymmetry": 0.33, "isotope": "17O", "quadrupole_coupling_size_MHz": 0.998, "highest_NQR_line_MHz": 0.293}, "O8": {"Vzz_1e21_V_per_m2": 0.163, "asymmetry": 0.79, "isotope": "17O", "quadrupole_coupling_size_MHz": 0.101, "highest_NQR_line_MHz": 0.028}}}, "ground_state": {"method": "r²SCAN+U", "program": "dft", "energy_above_hull_meV_per_atom": 24, "magnetic_order": "ferromagnetic", "kind_of_order_is_decided_in_this_method": false}, "notes_on_the_results": {"notes": ["By Löwdin's projections, Mn's d orbitals hold 5.31 electrons, and dxy + dx²−y² − (dxz + dyz)/2 − dz² is 0.00, with z along the axis of Vzz. These counts move charge from anions to cations, so they compare only between sites with like neighbours, and to about 0.03 electron. A positive imbalance makes Vzz more positive, but uneven p orbitals, which aren't counted, often outweigh it.", "Where the asymmetry is near 1, Vzz's sign and axis say little.", "The remaining notes are on the crystal's structure and ground state.", "The lowest calculated mixture of competing phases rests on the fitted energy of Mn, with which that metal's compounds are usually off by 0.1 eV for each of its atoms, and seldom by over 0.3. Alloys and other metal-rich compounds of Mn are left out in r²SCAN+U, and one of them might lower the mixture.", "The magnetic order is undecided, since the lowest states are too close to rank with confidence.", "The electrons with a U may settle in several states, and this is the lowest that a search found in this cell."]}, "run_times": {"this_property": ["r²SCAN+U single point with electric field gradients (64 atoms, 150 k-points, spin-polarised): 73 s on 16 vCPUs (AMD EPYC).", "r²SCAN+U single point (64 atoms, 150 k-points, spin-polarised): 3.2 min on 16 vCPUs (Intel Xeon).", "Together these used 71 vCPU-minutes."]}}